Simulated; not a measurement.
{"formula": "C14H26CuO20S2", "space_group": "P-1", "property": "magnetic ground state among collinear orders", "method": {"name": "r²SCAN+rVV10", "program": "dft", "known_error": "On insulators without a U in our tests, it told rightly whether a magnet has a net moment or is an antiferromagnet in 124 of 135, missed measured ordered moments by 0.4 μB on average, and gave an order to 9 of 22 that really have none. Its competing phases and elements may have used any of our builds. Put on one zero, their energies agreed within 0.13 meV per atom in nine of ten, but about one magnetic run in fifty ended in another state."}, "notes": ["The moments are spins alone, and a site's is that within a sphere whose radius is about 0.4 of its atom's shortest bond.", "r²SCAN binds monovalent Cu in oxides too weakly against divalent Cu and the metal, by about 0.1 eV for each Cu atom in our test against measurement. So it makes Cu₂O unstable against CuO and Cu, though the real one is stable.", "Without a U, the gap in r²SCAN+rVV10 of a compound with moments on an open d shell can be several times too narrow."], "caution": "Some of these results are doubtful; see the notes after them.", "structure": {"cell": {"a": 6.717, "b": 6.867, "c": 13.258, "alpha": 91.98, "beta": 89.48, "gamma": 110.57}, "sites": [["Cu", "1a", 0, 0, 0], ["H", "2i", 0.0506, 0.3093, 0.1207], ["H", "2i", 0.0639, 0.2691, 0.8382], ["H", "2i", 0.141, 0.0668, 0.433], ["H", "2i", 0.1847, 0.7684, 0.9213], ["H", "2i", 0.1907, 0.3417, 0.6673], ["H", "2i", 0.2059, 0.2532, 0.2736], ["H", "2i", 0.2744, 0.2251, 0.8444], ["H", "2i", 0.2578, -0.009, 0.1366], ["H", "2i", 0.3123, 0.523, 0.921], ["H", "2i", 0.3443, 0.8345, 0.4397], ["H", "2i", 0.3405, 0.6309, 0.0274], ["H", "2i", 0.3644, 0.9563, 0.6835], ["H", "2i", 0.4029, 0.1661, 0.0622], ["C", "2i", 0.1876, 0.2345, 0.434], ["C", "2i", 0.2078, 0.3443, 0.5266], ["C", "2i", 0.2226, 0.3393, 0.3449], ["C", "2i", 0.2657, 0.5632, 0.5284], ["C", "2i", 0.2783, 0.5558, 0.3469], ["C", "2i", 0.2893, 0.6777, 0.6258], ["C", "2i", 0.2998, 0.6669, 0.4378], ["O", "2i", 0.0679, 0.8159, 0.9004], ["O", "2i", 0.1702, 0.2379, 0.6108], ["O", "2i", 0.1772, 0.2739, 0.885], ["O", "2i", 0.1763, 0.8135, 0.2376], ["O", "2i", 0.2707, 0.0416, 0.068], ["O", "2i", 0.2591, 0.5917, 0.7076], ["O", "2i", 0.271, 0.5363, 0.1513], ["O", "2i", 0.3465, 0.8808, 0.6174], ["O", "2i", 0.3634, 0.6618, 0.9558], ["O", "2i", 0.4585, 0.1655, 0.7693], ["S", "2i", 0.3188, 0.6927, 0.2345]], "relaxed_in": "r²SCAN+rVV10", "starting_structure": "a measured one from the Crystallography Open Database"}, "values": {"magnetic_order": "ferromagnetic", "kind_of_order_is_decided_in_this_method": false, "net_moment_μB_per_formula_unit": 1.0, "magnetisation_T": 0.02, "site_moments_μB": {"Cu": 0.75}}, "ground_state": {"method": "r²SCAN+rVV10", "program": "dft", "energy_above_hull_meV_per_atom": 116}, "notes_on_the_results": {"notes": ["The lowest orders that were compared lie within 1 meV per magnetic atom of each other, so in this method the crystal would order only below about 10 K, if at all, unless other pairs of spins couple more strongly.", "Its volume ends 6% smaller than in the measured structure from which it began. The calculation leaves out thermal and zero-point expansion.", "The magnetic order is undecided, since the lowest states are too close to rank with confidence. One of them has opposed spins and no net moment, and the values are for another.", "This is the lowest state found from nine collinear starts. With the full k-points, and relaxed only where that promised a gain, the best other state, in which the share of Cu–Cu pairs that are opposed is none at 6.72 Å, none at 6.87 Å and all at 13.26 Å, lies within 0.1 meV per Cu of it."]}}